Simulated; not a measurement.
{"formula": "AgSCN", "space_group": "C2/c", "property": "Bader charges", "method": {"name": "r²SCAN, with Bader's analysis of the density", "program": "our DFT code", "known_error": "In our tests on over 100 crystals, our DFT code's and VASP's mean charges of an element differed by 0.01 e in the median, and by about 0.3 e at most, in perchlorates, where our DFT code's match a calculation with all the electrons."}, "notes": ["A Bader charge is not an oxidation state: in a salt it's usually smaller, and in an alloy it also counts how the atoms share the space.", "Our own script averages the atoms' charges, and gives any maximum of the density on a bond between two like atoms of a non-metal or metalloid to those atoms.", "The remaining notes are on the crystal's structure and ground state.", "r²SCAN puts Cu's and Ag's filled d levels too high, so such a compound's gap is typically 0.6 to 1.1 eV too narrow, and can close."], "structure": {"cell": {"a": 8.751, "b": 8.066, "c": 8.129, "beta": 94.13}, "sites": [["Ag", "8f", 0.0955, 0.1426, 0.0996], ["C", "8f", 0.1426, 0.3936, 0.6103], ["N", "8f", 0.0574, 0.2978, 0.5478], ["S", "8f", 0.239, 0.0314, 0.8024]], "relaxed_in": "r²SCAN", "starting_structure": "a measured one from the Crystallography Open Database"}, "values": {"mean_charges_e": {"Ag": 0.54, "C": 0.61, "N": -1.36, "S": 0.21}, "mean_basin_volumes_Å3": {"Ag": 20.5, "C": 10.1, "N": 17.9, "S": 22.9}}, "ground_state": {"method": "r²SCAN", "program": "our DFT code", "energy_above_hull_meV_per_atom": 268, "magnetic_order": "none"}, "run_times": {"this_property": ["Our DFT code, r²SCAN single point with Bader charges (16 atoms, 147 k-points): 9 s on 16 vCPUs (AMD EPYC)."]}}